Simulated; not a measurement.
{"formula": "CrB2O4", "space_group": "C2/c", "property": "band gap and magnetic moments under pressure", "method": {"name": "r²SCAN+U (U = 1 eV on Cr), from cells of slightly less and more volume with the shape and atoms relaxed, at 0 K", "program": "dft", "known_error": "In our tests of r²SCAN on nine mostly stiff crystals without moments, the gap's dE/d ln V was on average 1.0 eV from the measured one and its dE/dP 7 meV per GPa, though a soft crystal's error per GPa can be many times that, and those tests say nothing of a magnet's slopes."}, "notes": ["The remaining notes are on the crystal's structure and ground state.", "In our tests on oxides, the gap in r²SCAN with a U missed measured ones by 0.5 eV on average, and was about as often too wide as too narrow.", "r²SCAN+U can choose the wrong magnetic order, or give one to a crystal that really has none."], "caution": "Some of these results are doubtful; see the notes after them.", "values": {"gap_slope_with_pressure_meV_per_GPa": -13.5, "gap_slope_with_log_volume_eV": 2.11, "least_direct_gap_slope_with_log_volume_eV": 1.95, "log_moment_slope_with_log_volume": 0.19, "hydrostatic_bulk_modulus_GPa": 156}, "structure": {"cell": {"a": 9.402, "b": 5.83, "c": 4.415, "beta": 105.65}, "sites": [["Cr", "4e", 0, 0.1679, 0.25], ["B", "8f", 0.1914, 0.3931, 0.8858], ["O", "8f", 0.1447, 0.1614, 0.9822], ["O", "8f", 0.1461, 0.4194, 0.5503]], "relaxed_in": "r²SCAN+U (U = 1 eV on Cr)", "starting_structure": "a calculated one from the Open Quantum Materials Database"}, "ground_state": {"method": "r²SCAN+U", "program": "dft", "energy_above_hull_meV_per_atom": 70, "band_gap_eV": 1.53, "magnetic_order": "antiferromagnetic"}, "notes_on_the_results": {"notes": ["With 2% less and more volume (steps of 0.02 in ln V), and the shape and atoms relaxed, in the same magnetic order, the pressure changes by +3.34 and −2.90 GPa, which is a bulk modulus of 156 GPa. Each 1% of volume changes a by 0.35%, b by 0.39% and c by 0.18%, and the angles too.", "The r²SCAN+U gap changes by −43 meV when squeezed and by +41 meV when stretched, so dE/d ln V is 2.11 eV and dE/dP is −13.5 meV per GPa.", "The least direct gap changes by −41 meV when squeezed and by +37 meV when stretched, so its dE/d ln V is 1.95 eV and its dE/dP is −12.5 meV per GPa.", "The integral of the spin density's size, which is 0.57 μB per atom, changes by −0.38% when squeezed and by +0.38% when stretched, so d ln m/d ln V is 0.19.", "In this method a strain lowers the structure's energy, so it is mechanically unstable, and these results are for it with its symmetry kept.", "The remaining notes are on the crystal's structure and ground state.", "The lowest calculated mixture of competing phases rests on the fitted energy of Cr, with which that metal's compounds are usually off by 0.1 eV for each of its atoms, and seldom by over 0.3. Alloys and other metal-rich compounds of Cr are left out in r²SCAN+U, and one of them might lower the mixture."]}, "run_times": {"this_property": ["r²SCAN+U relaxation in a fixed cell, 7 runs (14 atoms, 324 k-points, spin-polarised): from 26 s (2 steps) to 56 s (6 steps) on 16 vCPUs (AMD EPYC), summing to 4.4 min.", "r²SCAN+U single point with band energies, 3 runs (14 atoms, 324 k-points, spin-polarised): from 18 s to 22 s (both of those: bands at 64 k-points) on 16 vCPUs (AMD EPYC), summing to 61 s.", "Together these used 86 vCPU-minutes."]}}